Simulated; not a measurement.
{"formula": "KNa5P2", "space_group": "Immm", "property": "effective masses", "method": {"name": "r²SCAN+rVV10 without spin–orbit coupling or phonons, as the bare bands' conductivity masses, averaged over each edge's carriers at 300 K", "program": "The DFT code and BoltzTraP2 26.3.1"}, "notes": ["A carrier's mass is the harmonic mean over directions.", "The distance to the next band is the least at one k-point, among the states within 0.1 eV of the edge.", "A density-of-states mass gives the effective density of states at 300 K, and can lie under the conductivity mass where a band isn't parabolic."], "caution": "Some of these results are doubtful; see the notes after them.", "values": {"electron_mass_mₑ": 0.14, "electron_masses_by_direction_mₑ": {"along a": 0.13, "along b": 0.15, "along c": 0.15}, "electron_density_of_states_mass_mₑ": 0.13, "effective_density_of_conduction_states_at_300_K_per_cm3": 1.2e+18, "conduction_bottom_at": "Γ", "distance_to_the_next_conduction_band_eV": 1.0, "hole_mass_mₑ": 1.1, "hole_masses_by_direction_mₑ": {"along a": 0.41, "along b": 2.9, "along c": 44}, "hole_density_of_states_mass_mₑ": 3.4, "effective_density_of_valence_states_at_300_K_per_cm3": 1.6e+20, "valence_top_at": "Γ", "distance_to_the_next_valence_band_eV": 0.03}, "structure": {"cell": {"a": 4.822, "b": 8.737, "c": 10.917}, "sites": [["K", "2a", 0, 0, 0], ["Na", "2d", 0.5, 0, 0.5], ["Na", "8l", 0, 0.1762, 0.3025], ["P", "4j", 0.5, 0, 0.2489]], "relaxed_in": "r²SCAN+rVV10", "starting_structure": "a calculated one from the Alexandria database"}, "ground_state": {"method": "r²SCAN+rVV10", "program": "dft", "energy_above_hull_meV_per_atom": 63, "magnetic_order": "none"}, "notes_on_the_results": {"notes": ["The gap of these bands, 0.28 eV, is well under HSE06's with spin–orbit coupling, 0.50, so a light band's mass is probably too light.", "The remaining notes are on the crystal's structure and ground state.", "In r²SCAN+rVV10, a gap as narrow as this crystal's is often half the real one, or less."], "on_the_method": {"known_error": "These bands' gap is far from HSE06's, which our tests don't cover, and a light band's mass can then be off by a factor of two or more."}}, "run_times": {"this_property": ["r²SCAN+rVV10 single point with band energies, 2 runs (8 atoms, 135 k-points): 6 s (bands at 1 k-point) and 15 s (bands at 54 k-points) on 4 vCPUs (Intel Xeon).", "r²SCAN+rVV10 single point with band energies, 5 runs (8 atoms, 135 k-points): from 5 s (bands at 251 k-points) to 27 s (bands at 280 k-points) on 16 vCPUs, summing to 58 s.", "BoltzTraP2, band interpolation and Boltzmann transport (8 atoms, 5 bands, 805 irreducible k-points): 26 s on 4 vCPUs (AMD EPYC).", "Together these used 19 vCPU-minutes."]}}